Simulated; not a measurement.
{"material": "amorphous Ga₀.₈Si₀.₂O₁.₁₆N₀.₂₉ on GaAs", "family": "amorphous insulators on silicon, germanium and other cubic channels", "design": {"channel": "GaAs", "host": "Ga", "guest": "Si", "share": 0.2, "nitrogen": 0.2}, "what": "one periodic stack of amorphous Ga₀.₈Si₀.₂O₁.₁₆N₀.₂₉ and GaAs(001), with two interfaces", "formula": "Ga100As40N22O83Si13", "method": "A stack is periodic, with two abrupt interfaces on GaAs(001), and has no native oxide, interlayer, hydrogen or fixed charge. Both of the channel's faces end in Ga. The insulator has just enough extra anions to take the electrons of the faces' cut bonds. The insulator was melted and quenched between the faces by the learned potential PET-MAD, with every mass set to 25 u, under restraints that keep the channel whole, its back bonds free of anions, the anions apart and the film unpolarised. Then r²SCAN relaxed it for up to about eight steps at one k-point, with the channel's inner planes held, and lined up the two sides by the potentials at their atoms. The insulator's edges are medians over 6 cells of the glass alone, which PET-MAD quenched and r²SCAN relaxed. They are from PBE0 with 1/ε∞ of exact exchange, in one snapshot of PET-MAD's zero-point and 300 K vibrations. The channel's edges are HSE06's at r²SCAN's lattice, with the valence edge raised as spin–orbit coupling raises r²SCAN's. The code is our DFT code, but for the channel's lattice and spin–orbit shift and the glass's ε∞, which are VASP's.", "check_against_measurements": {"summary": "This method failed its check, against internal photoemission from one group on 12 channels and photoemission from seven groups on silicon. Between channels, a change in the insulator's conduction edge over the channel's valence edge was 0.68 eV off (root mean square), where 0.5 was allowed and predicting no change gives 0.70. A change of insulator was 0.69 eV off for electrons, against 0.64, and 0.87 for holes, against 0.92. Without silica, both were about twice as far off as predicting no change. Against internal photoemission, the conduction edges of insulators other than silica lay 0.5 eV too low on silicon, on average, and 0.5 eV too high on germanium. Barriers for holes were 0.7 eV too high on average, and Al₂O₃'s and HfO₂'s on silicon 0.9 to 2.3 eV too high. Nine of the alloy channels weren't compared, SiGe among them. The channel's gap, which the barrier for electrons subtracts, is unchecked, as are the density, the permittivity and the bonds.", "properties": {}}, "caveats": ["The potential feels no long-range field, and it sets where the ions near the interface end up, and so the interface's dipole. Melting eight pairs again in r²SCAN moved their mean barriers by up to 0.7 eV, and the standard errors leave that out.", "A stack has a gap if r²SCAN gives it over 0.3 eV at its one k-point. The others are averaged in, and the mean is unsound if they are the majority.", "By our own rule, a cell is partly crystallised if its cations' strongest Bragg peak is over half a perfect crystal's. Glassy ones have 0.15 to 0.4 of it, and some lie between.", "The hybrid's gaps of these glasses can miss those of real films by about 2 eV either way. Silica's is 9.9 eV against a measured 8.9 (Afanas'ev and Stesmans, 2000)."], "this_stack": {"electron_barrier_ev": 0.183, "hole_barrier_ev": 2.94, "r2scan_gap_at_one_k_point_ev": 1.196}, "mean_of_all_stacks": {"electron_barrier_ev": 0.278, "hole_barrier_ev": 2.839, "percent_with_a_gap": 100.0}, "partly_crystallised": false, "strongest_bragg_peak_of_the_cations": 0.179, "mean_atom_of_the_channel_faces": {"bonds_to_insulator_anions": 2.0, "bonds_to_insulator_cations": 0.375, "bonds_along_the_face": 0.0, "share_with_under_four_bonds": 0.0}, "largest_force_left_ev_angstrom": 0.096, "quench_ps": 14.7, "structure_from_learned_potential": {"lattice_angstrom": [[11.336, 0.0, 0.0], [0.0, 11.336, 0.0], [0.0, 0.0, 33.574]], "sites_fractional": [["Ga", 0.9994, 0.005, 0.4148], ["Ga", 0.2879, 0.258, 0.4195], ["Ga", 0.9912, 0.5006, 0.4228], ["Ga", 0.2755, 0.7917, 0.418], ["Ga", 0.4942, 0.9832, 0.4186], ["Ga", 0.7816, 0.296, 0.4357], ["Ga", 0.4883, 0.4959, 0.4175], ["Ga", 0.7912, 0.7644, 0.428], ["As", 0.1289, 0.373, 0.3846], ["As", 0.3877, 0.1245, 0.375], ["As", 0.1325, 0.8879, 0.3747], ["As", 0.3754, 0.6356, 0.3791], ["As", 0.6326, 0.3731, 0.3836], ["As", 0.8695, 0.1457, 0.3842], ["As", 0.6404, 0.8683, 0.3841], ["As", 0.8814, 0.6302, 0.3792], ["Ga", 0.0015, 0.2537, 0.3391], ["Ga", 0.2562, 0.0087, 0.3346], ["Ga", 0.0055, 0.7556, 0.3369], ["Ga", 0.2499, 0.5033, 0.3393], ["Ga", 0.5094, 0.2549, 0.337], ["Ga", 0.7516, 0.0055, 0.3403], ["Ga", 0.5082, 0.7527, 0.3385], ["Ga", 0.7512, 0.5012, 0.339], ["As", 0.125, 0.125, 0.2955], ["As", 0.375, 0.375, 0.2955], ["As", 0.125, 0.625, 0.2955], ["As", 0.375, 0.875, 0.2955], ["As", 0.625, 0.125, 0.2955], ["As", 0.875, 0.375, 0.2955], ["As", 0.625, 0.625, 0.2955], ["As", 0.875, 0.875, 0.2955], ["Ga", 0.0, 0.0, 0.2532], ["Ga", 0.25, 0.25, 0.2532], ["Ga", 0.0, 0.5, 0.2532], ["Ga", 0.25, 0.75, 0.2532], ["Ga", 0.5, 0.0, 0.2532], ["Ga", 0.75, 0.25, 0.2532], ["Ga", 0.5, 0.5, 0.2532], ["Ga", 0.75, 0.75, 0.2532], ["As", 0.125, 0.375, 0.211], ["As", 0.375, 0.125, 0.211], ["As", 0.125, 0.875, 0.211], ["As", 0.375, 0.625, 0.211], ["As", 0.625, 0.375, 0.211], ["As", 0.875, 0.125, 0.211], ["As", 0.625, 0.875, 0.211], ["As", 0.875, 0.625, 0.211], ["Ga", 0.0, 0.25, 0.1688], ["Ga", 0.25, 0.0, 0.1688], ["Ga", 0.0, 0.75, 0.1688], ["Ga", 0.25, 0.5, 0.1688], ["Ga", 0.5, 0.25, 0.1688], ["Ga", 0.75, 0.0, 0.1688], ["Ga", 0.5, 0.75, 0.1688], ["Ga", 0.75, 0.5, 0.1688], ["As", 0.125, 0.125, 0.1266], ["As", 0.375, 0.375, 0.1266], ["As", 0.125, 0.625, 0.1266], ["As", 0.375, 0.875, 0.1266], ["As", 0.625, 0.125, 0.1266], ["As", 0.875, 0.375, 0.1266], ["As", 0.625, 0.625, 0.1266], ["As", 0.875, 0.875, 0.1266], ["Ga", 0.0041, 0.9956, 0.085], ["Ga", 0.2446, 0.2533, 0.0837], ["Ga", 0.001, 0.5003, 0.0817], ["Ga", 0.251, 0.7495, 0.0824], ["Ga", 0.5016, 0.9972, 0.082], ["Ga", 0.7525, 0.2472, 0.0849], ["Ga", 0.4997, 0.5005, 0.0831], ["Ga", 0.7467, 0.7552, 0.0834], ["As", 0.1249, 0.3744, 0.0364], ["As", 0.3637, 0.1185, 0.0436], ["As", 0.1265, 0.8769, 0.0409], ["As", 0.3738, 0.6246, 0.0391], ["As", 0.6255, 0.3664, 0.0435], ["As", 0.8778, 0.1176, 0.0436], ["As", 0.6256, 0.8719, 0.0351], ["As", 0.8774, 0.638, 0.042], ["Ga", 0.0211, 0.2123, 0.0001], ["Ga", 0.2448, 0.0016, 0.9952], ["Ga", 0.9888, 0.7761, 0.9964], ["Ga", 0.2732, 0.4834, 0.9934], ["Ga", 0.4632, 0.2658, 0.0061], ["Ga", 0.7756, 0.9863, 0.9967], ["Ga", 0.5167, 0.72, 0.9935], ["Ga", 0.7415, 0.5105, 0.0071], ["O", 0.3526, 0.3247, 0.8843], ["Ga", 0.3472, 0.7734, 0.7705], ["Si", 0.9209, 0.4744, 0.742], ["O", 0.3218, 0.4251, 0.7455], ["N", 0.594, 0.8888, 0.5258], ["Ga", 0.0722, 0.3036, 0.7995], ["Si", 0.1222, 0.6653, 0.4926], ["Ga", 0.1732, 0.1017, 0.4954], ["Ga", 0.4687, 0.5129, 0.7672], ["Ga", 0.9123, 0.121, 0.5102], ["Ga", 0.8021, 0.2052, 0.9203], ["Ga", 0.2093, 0.6397, 0.6393], ["O", 0.2419, 0.7227, 0.8078], ["Ga", 0.2053, 0.9652, 0.8637], ["Ga", 0.0633, 0.1306, 0.9216], ["O", 0.2336, 0.2773, 0.82], ["O", 0.794, 0.7169, 0.4829], ["O", 0.2079, 0.5891, 0.5206], ["O", 0.6469, 0.8978, 0.7487], ["Ga", 0.5281, 0.7462, 0.541], ["O", 0.7201, 0.5055, 0.8259], ["Ga", 0.7376, 0.3034, 0.5359], ["Ga", 0.7896, 0.8677, 0.8377], ["O", 0.8854, 0.5697, 0.7747], ["O", 0.789, 0.2275, 0.4869], ["Si", 0.579, 0.4969, 0.5006], ["O", 0.0449, 0.3962, 0.7498], ["Ga", 0.0184, 0.0594, 0.7773], ["N", 0.8643, 0.207, 0.5609], ["Ga", 0.9808, 0.8923, 0.4861], ["Ga", 0.9413, 0.9327, 0.6944], ["N", 0.9137, 0.9755, 0.7457], ["O", 0.0532, 0.7753, 0.5183], ["O", 0.915, 0.5875, 0.5474], ["O", 0.1404, 0.1279, 0.6169], ["O", 0.9447, 0.1867, 0.8058], ["O", 0.4826, 0.1322, 0.5421], ["Ga", 0.269, 0.1851, 0.6468], ["N", 0.3788, 0.7601, 0.5691], ["O", 0.0737, 0.9815, 0.8993], ["O", 0.3103, 0.061, 0.6781], ["N", 0.7448, 0.7398, 0.8084], ["O", 0.3503, 0.3742, 0.5441], ["O", 0.647, 0.1935, 0.8989], ["N", 0.7018, 0.4129, 0.6733], ["N", 0.1322, 0.1681, 0.7559], ["O", 0.2863, 0.9935, 0.5175], ["Ga", 0.2502, 0.0484, 0.7692], ["Ga", 0.9604, 0.8673, 0.9194], ["O", 0.7799, 0.6676, 0.6341], ["Ga", 0.0036, 0.5101, 0.5916], ["N", 0.0715, 0.6528, 0.6088], ["Ga", 0.605, 0.5929, 0.9253], ["Ga", 0.0824, 0.2642, 0.7139], ["Ga", 0.6185, 0.0934, 0.6524], ["Si", 0.2942, 0.4363, 0.6964], ["O", 0.206, 0.5634, 0.9516], ["O", 0.5806, 0.5592, 0.4575], ["O", 0.2999, 0.7824, 0.6545], ["Si", 0.0262, 0.5396, 0.8611], ["Ga", 0.7531, 0.8319, 0.5287], ["O", 0.8087, 0.3673, 0.8997], ["Ga", 0.0172, 0.7718, 0.5764], ["O", 0.8436, 0.447, 0.9708], ["Ga", 0.3716, 0.3385, 0.4909], ["N", 0.3104, 0.9122, 0.7409], ["O", 0.3045, 0.5397, 0.6033], ["Si", 0.8221, 0.1579, 0.8335], ["O", 0.9259, 0.6289, 0.8451], ["Si", 0.8532, 0.4864, 0.9249], ["O", 0.1466, 0.9943, 0.8104], ["O", 0.8627, 0.4374, 0.4513], ["Ga", 0.8087, 0.1024, 0.6], ["O", 0.7125, 0.081, 0.9565], ["Ga", 0.433, 0.8163, 0.623], ["O", 0.3514, 0.2702, 0.6103], ["Ga", 0.8546, 0.5616, 0.4954], ["N", 0.3004, 0.8356, 0.8772], ["Ga", 0.7652, 0.5776, 0.6808], ["Ga", 0.4175, 0.0777, 0.4933], ["O", 0.9419, 0.2039, 0.9498], ["O", 0.3018, 0.0978, 0.8669], ["O", 0.6873, 0.6896, 0.7137], ["O", 0.9398, 0.0184, 0.6136], ["O", 0.8389, 0.4522, 0.6009], ["N", 0.7159, 0.2597, 0.8242], ["O", 0.5286, 0.9815, 0.9139], ["Ga", 0.4106, 0.8668, 0.9202], ["O", 0.8561, 0.8151, 0.5768], ["O", 0.3739, 0.8974, 0.4395], ["O", 0.5036, 0.7285, 0.9365], ["O", 0.9585, 0.2385, 0.6826], ["O", 0.1373, 0.1139, 0.9728], ["Ga", 0.4232, 0.4635, 0.8617], ["O", 0.132, 0.9089, 0.5862], ["O", 0.583, 0.7948, 0.6422], ["N", 0.0397, 0.0425, 0.4686], ["Ga", 0.5531, 0.3627, 0.6916], ["O", 0.7177, 0.4746, 0.5167], ["O", 0.7523, 0.1951, 0.6462], ["Si", 0.5885, 0.099, 0.9299], ["N", 0.086, 0.9318, 0.6683], ["Si", 0.0972, 0.616, 0.9281], ["Si", 0.8145, 0.6074, 0.8154], ["Ga", 0.7575, 0.0181, 0.7568], ["Ga", 0.2519, 0.3896, 0.5896], ["N", 0.2961, 0.1968, 0.4738], ["O", 0.7782, 0.0237, 0.8145], ["N", 0.6739, 0.0052, 0.6058], ["Ga", 0.3331, 0.6055, 0.5539], ["O", 0.1428, 0.6334, 0.8751], ["N", 0.3878, 0.3815, 0.976], ["N", 0.04, 0.7424, 0.9441], ["O", 0.0177, 0.5811, 0.4729], ["Ga", 0.4711, 0.2757, 0.5696], ["O", 0.3376, 0.9067, 0.9664], ["Ga", 0.694, 0.3046, 0.7725], ["N", 0.9963, 0.5139, 0.9102], ["Ga", 0.5547, 0.9986, 0.5659], ["Ga", 0.0263, 0.2361, 0.5782], ["O", 0.515, 0.204, 0.6788], ["N", 0.555, 0.4478, 0.8964], ["Si", 0.2535, 0.2304, 0.8675], ["O", 0.716, 0.1702, 0.7359], ["Ga", 0.2916, 0.9086, 0.564], ["O", 0.4121, 0.9686, 0.5986], ["Ga", 0.4602, 0.3395, 0.9295], ["O", 0.3654, 0.4002, 0.4392], ["O", 0.6205, 0.5915, 0.981], ["O", 0.6755, 0.6914, 0.5585], ["N", 0.0929, 0.3758, 0.5906], ["O", 0.857, 0.9601, 0.5141], ["Si", 0.2693, 0.7054, 0.8551], ["O", 0.3909, 0.1505, 0.7612], ["O", 0.4223, 0.4419, 0.6763], ["O", 0.2156, 0.5478, 0.6845], ["O", 0.053, 0.4338, 0.8318], ["Ga", 0.7838, 0.6005, 0.5836], ["O", 0.9174, 0.867, 0.4354], ["O", 0.7629, 0.5917, 0.9125], ["Ga", 0.6859, 0.3829, 0.8623], ["Si", 0.0763, 0.9973, 0.6226], ["O", 0.5511, 0.9851, 0.6869], ["O", 0.4433, 0.4095, 0.8104], ["O", 0.9138, 0.5351, 0.6989], ["O", 0.533, 0.3614, 0.498], ["O", 0.0707, 0.1612, 0.5323], ["O", 0.567, 0.387, 0.7473], ["O", 0.7951, 0.8932, 0.6714], ["O", 0.874, 0.1361, 0.877], ["O", 0.8966, 0.9024, 0.9721], ["O", 0.5373, 0.0773, 0.4591], ["O", 0.1287, 0.2403, 0.889], ["Ga", 0.8073, 0.2729, 0.6962], ["Ga", 0.2392, 0.9055, 0.6892], ["Ga", 0.6452, 0.8434, 0.6941], ["O", 0.4864, 0.5829, 0.5271], ["Ga", 0.6363, 0.7376, 0.7669], ["Ga", 0.7166, 0.3578, 0.621], ["O", 0.4987, 0.1903, 0.954], ["O", 0.8224, 0.3677, 0.7444], ["O", 0.2224, 0.3093, 0.6839], ["O", 0.8376, 0.8716, 0.8864], ["Ga", 0.3524, 0.299, 0.7819], ["N", 0.4793, 0.6751, 0.7652], ["Ga", 0.4418, 0.0822, 0.712], ["N", 0.6263, 0.3135, 0.5778], ["O", 0.3704, 0.6097, 0.8627], ["O", 0.1838, 0.7319, 0.4571], ["Ga", 0.7453, 0.8338, 0.6204]]}, "structure_after_r2scan": {"lattice_angstrom": [[11.336, 0.0, 0.0], [0.0, 11.336, 0.0], [0.0, 0.0, 33.574]], "sites_fractional": [["Ga", 0.9928, 0.9999, 0.416], ["Ga", 0.2805, 0.2527, 0.4197], ["Ga", 0.9809, 0.4936, 0.4238], ["Ga", 0.2757, 0.7969, 0.4223], ["Ga", 0.4953, 0.9879, 0.418], ["Ga", 0.7721, 0.2915, 0.4381], ["Ga", 0.4816, 0.4911, 0.4181], ["Ga", 0.7834, 0.7611, 0.4279], ["As", 0.1236, 0.371, 0.3857], ["As", 0.3834, 0.1234, 0.3748], ["As", 0.1313, 0.8856, 0.3771], ["As", 0.3714, 0.6375, 0.3817], ["As", 0.6281, 0.3705, 0.3845], ["As", 0.8657, 0.1434, 0.3856], ["As", 0.6366, 0.8667, 0.384], ["As", 0.8763, 0.6259, 0.3798], ["Ga", 0.9989, 0.2511, 0.3393], ["Ga", 0.2527, 0.0049, 0.3348], ["Ga", 0.004, 0.7531, 0.3378], ["Ga", 0.2483, 0.5035, 0.34], ["Ga", 0.5072, 0.2531, 0.3369], ["Ga", 0.7499, 0.0035, 0.3402], ["Ga", 0.5042, 0.75, 0.3386], ["Ga", 0.7478, 0.4979, 0.339], ["As", 0.125, 0.125, 0.2955], ["As", 0.375, 0.375, 0.2955], ["As", 0.125, 0.625, 0.2955], ["As", 0.375, 0.875, 0.2955], ["As", 0.625, 0.125, 0.2955], ["As", 0.875, 0.375, 0.2955], ["As", 0.625, 0.625, 0.2955], ["As", 0.875, 0.875, 0.2955], ["Ga", 0.0, 0.0, 0.2532], ["Ga", 0.25, 0.25, 0.2532], ["Ga", 0.0, 0.5, 0.2532], ["Ga", 0.25, 0.75, 0.2532], ["Ga", 0.5, 0.0, 0.2532], ["Ga", 0.75, 0.25, 0.2532], ["Ga", 0.5, 0.5, 0.2532], ["Ga", 0.75, 0.75, 0.2532], ["As", 0.125, 0.375, 0.211], ["As", 0.375, 0.125, 0.211], ["As", 0.125, 0.875, 0.211], ["As", 0.375, 0.625, 0.211], ["As", 0.625, 0.375, 0.211], ["As", 0.875, 0.125, 0.211], ["As", 0.625, 0.875, 0.211], ["As", 0.875, 0.625, 0.211], ["Ga", 0.0, 0.25, 0.1688], ["Ga", 0.25, 0.0, 0.1688], ["Ga", 0.0, 0.75, 0.1688], ["Ga", 0.25, 0.5, 0.1688], ["Ga", 0.5, 0.25, 0.1688], ["Ga", 0.75, 0.0, 0.1688], ["Ga", 0.5, 0.75, 0.1688], ["Ga", 0.75, 0.5, 0.1688], ["As", 0.125, 0.125, 0.1266], ["As", 0.375, 0.375, 0.1266], ["As", 0.125, 0.625, 0.1266], ["As", 0.375, 0.875, 0.1266], ["As", 0.625, 0.125, 0.1266], ["As", 0.875, 0.375, 0.1266], ["As", 0.625, 0.625, 0.1266], ["As", 0.875, 0.875, 0.1266], ["Ga", 0.0027, 0.9957, 0.0849], ["Ga", 0.244, 0.2523, 0.0836], ["Ga", 0.0004, 0.4991, 0.0819], ["Ga", 0.2502, 0.7492, 0.0826], ["Ga", 0.5019, 0.9957, 0.0823], ["Ga", 0.7515, 0.2472, 0.0851], ["Ga", 0.4978, 0.5005, 0.0832], ["Ga", 0.7471, 0.7536, 0.0834], ["As", 0.1202, 0.3699, 0.0364], ["As", 0.3614, 0.1139, 0.0441], ["As", 0.1225, 0.8733, 0.041], ["As", 0.3686, 0.6209, 0.0391], ["As", 0.6208, 0.3631, 0.044], ["As", 0.8723, 0.1148, 0.0436], ["As", 0.6218, 0.8671, 0.0353], ["As", 0.8748, 0.6332, 0.0419], ["Ga", 0.0148, 0.2075, 0.9999], ["Ga", 0.2414, 0.9975, 0.996], ["Ga", 0.9839, 0.7709, 0.9968], ["Ga", 0.267, 0.478, 0.9939], ["Ga", 0.46, 0.2623, 0.0073], ["Ga", 0.7706, 0.9814, 0.9971], ["Ga", 0.512, 0.7141, 0.9939], ["Ga", 0.7358, 0.5062, 0.0077], ["O", 0.341, 0.3099, 0.8843], ["Ga", 0.3368, 0.7574, 0.7708], ["Si", 0.9047, 0.454, 0.7423], ["O", 0.3075, 0.4091, 0.7448], ["N", 0.5778, 0.8766, 0.5249], ["Ga", 0.0574, 0.2859, 0.7995], ["Si", 0.1136, 0.6594, 0.4931], ["Ga", 0.1655, 0.0966, 0.4966], ["Ga", 0.4541, 0.4951, 0.7665], ["Ga", 0.9106, 0.1107, 0.511], ["Ga", 0.7933, 0.1922, 0.9203], ["Ga", 0.191, 0.6242, 0.6391], ["O", 0.231, 0.7084, 0.8082], ["Ga", 0.1914, 0.9509, 0.863], ["Ga", 0.0571, 0.1178, 0.923], ["O", 0.2194, 0.2627, 0.8197], ["O", 0.7815, 0.7158, 0.4842], ["O", 0.1909, 0.5764, 0.5216], ["O", 0.6349, 0.8742, 0.7484], ["Ga", 0.5122, 0.7358, 0.5418], ["O", 0.7058, 0.4874, 0.827], ["Ga", 0.7294, 0.266, 0.5408], ["Ga", 0.7803, 0.8491, 0.8366], ["O", 0.8697, 0.5497, 0.775], ["O", 0.7877, 0.223, 0.4905], ["Si", 0.568, 0.4917, 0.5021], ["O", 0.0299, 0.3791, 0.7503], ["Ga", 0.0001, 0.043, 0.774], ["N", 0.8563, 0.1719, 0.5652], ["Ga", 0.9726, 0.883, 0.4866], ["Ga", 0.9199, 0.9168, 0.6881], ["N", 0.8959, 0.9646, 0.7404], ["O", 0.0392, 0.7641, 0.5194], ["O", 0.8959, 0.585, 0.5498], ["O", 0.1191, 0.1111, 0.6197], ["O", 0.9305, 0.1677, 0.8054], ["O", 0.4669, 0.1167, 0.5409], ["Ga", 0.255, 0.1677, 0.6467], ["N", 0.3615, 0.7488, 0.5691], ["O", 0.0643, 0.9695, 0.9002], ["O", 0.2957, 0.0436, 0.6782], ["N", 0.7317, 0.7203, 0.8088], ["O", 0.3393, 0.3592, 0.544], ["O", 0.6346, 0.1865, 0.8996], ["N", 0.6886, 0.3875, 0.6739], ["N", 0.117, 0.1526, 0.7557], ["O", 0.272, 0.9829, 0.5187], ["Ga", 0.2342, 0.0326, 0.7689], ["Ga", 0.9511, 0.8551, 0.9196], ["O", 0.7632, 0.627, 0.6313], ["Ga", 0.9825, 0.4882, 0.5971], ["N", 0.0483, 0.6347, 0.6111], ["Ga", 0.5931, 0.5805, 0.9258], ["Ga", 0.0685, 0.2493, 0.7135], ["Ga", 0.5981, 0.0724, 0.6514], ["Si", 0.2805, 0.4195, 0.6956], ["O", 0.1964, 0.5527, 0.9516], ["O", 0.5729, 0.5519, 0.459], ["O", 0.286, 0.7618, 0.6554], ["Si", 0.0147, 0.523, 0.8616], ["Ga", 0.7393, 0.8345, 0.5268], ["O", 0.7989, 0.3538, 0.9004], ["Ga", 0.9774, 0.7303, 0.5732], ["O", 0.8344, 0.4362, 0.9716], ["Ga", 0.3708, 0.3225, 0.4908], ["N", 0.3032, 0.898, 0.7416], ["O", 0.2866, 0.5253, 0.6029], ["Si", 0.8079, 0.1392, 0.833], ["O", 0.9133, 0.6105, 0.8451], ["Si", 0.8424, 0.4736, 0.9254], ["O", 0.1301, 0.9782, 0.8095], ["O", 0.8511, 0.4345, 0.4543], ["Ga", 0.797, 0.0648, 0.6029], ["O", 0.7036, 0.0734, 0.9565], ["Ga", 0.415, 0.7988, 0.6229], ["O", 0.3354, 0.2522, 0.6096], ["Ga", 0.8428, 0.5606, 0.4952], ["N", 0.2875, 0.8222, 0.8777], ["Ga", 0.7488, 0.5526, 0.6804], ["Ga", 0.4053, 0.0541, 0.4902], ["O", 0.9332, 0.1903, 0.95], ["O", 0.288, 0.0832, 0.8661], ["O", 0.6703, 0.6637, 0.7134], ["O", 0.9237, 0.9911, 0.6256], ["O", 0.8233, 0.4199, 0.5965], ["N", 0.7019, 0.2422, 0.8248], ["O", 0.5177, 0.9729, 0.9146], ["Ga", 0.3996, 0.8566, 0.9203], ["O", 0.8344, 0.8119, 0.5756], ["O", 0.3732, 0.9078, 0.4439], ["O", 0.4941, 0.7198, 0.9369], ["O", 0.9432, 0.2257, 0.683], ["O", 0.1322, 0.1089, 0.9739], ["Ga", 0.4127, 0.4493, 0.8615], ["O", 0.1208, 0.8975, 0.5877], ["O", 0.5603, 0.77, 0.6444], ["N", 0.0308, 0.0353, 0.4708], ["Ga", 0.5378, 0.3418, 0.6914], ["O", 0.7018, 0.4919, 0.5227], ["O", 0.7381, 0.1685, 0.6478], ["Si", 0.5778, 0.0907, 0.9305], ["N", 0.0781, 0.9085, 0.6708], ["Si", 0.0867, 0.6041, 0.9282], ["Si", 0.8009, 0.5878, 0.816], ["Ga", 0.7414, 0.9981, 0.7554], ["Ga", 0.2367, 0.3743, 0.5884], ["N", 0.29, 0.1844, 0.4734], ["O", 0.7655, 0.0051, 0.8132], ["N", 0.652, 0.9851, 0.6059], ["Ga", 0.3172, 0.5943, 0.5542], ["O", 0.1304, 0.6196, 0.8751], ["N", 0.3837, 0.3772, 0.9772], ["N", 0.0309, 0.7308, 0.9446], ["O", 0.0068, 0.5808, 0.4725], ["Ga", 0.4568, 0.2579, 0.5691], ["O", 0.3294, 0.8994, 0.9668], ["Ga", 0.6772, 0.2859, 0.7731], ["N", 0.9857, 0.5012, 0.9109], ["Ga", 0.5361, 0.9854, 0.5657], ["Ga", 0.0159, 0.2149, 0.5822], ["O", 0.4974, 0.1847, 0.6786], ["N", 0.5428, 0.4348, 0.8968], ["Si", 0.2414, 0.2165, 0.8671], ["O", 0.6982, 0.1515, 0.7368], ["Ga", 0.2734, 0.8972, 0.565], ["O", 0.3966, 0.9537, 0.5998], ["Ga", 0.4475, 0.328, 0.9299], ["O", 0.3621, 0.3914, 0.4403], ["O", 0.6129, 0.5848, 0.9816], ["O", 0.6457, 0.6876, 0.5706], ["N", 0.078, 0.3582, 0.5948], ["O", 0.8462, 0.9535, 0.5127], ["Si", 0.2578, 0.6914, 0.8556], ["O", 0.3747, 0.1345, 0.7611], ["O", 0.4094, 0.4248, 0.6761], ["O", 0.2007, 0.5301, 0.6839], ["O", 0.0401, 0.4161, 0.8325], ["Ga", 0.7479, 0.5614, 0.5782], ["O", 0.913, 0.859, 0.4356], ["O", 0.7514, 0.5783, 0.9132], ["Ga", 0.6724, 0.3635, 0.8637], ["Si", 0.0663, 0.9733, 0.6253], ["O", 0.5387, 0.9672, 0.6884], ["O", 0.4271, 0.3939, 0.8101], ["O", 0.8976, 0.5123, 0.6989], ["O", 0.5298, 0.3541, 0.5003], ["O", 0.0643, 0.1621, 0.533], ["O", 0.5516, 0.3684, 0.7472], ["O", 0.7753, 0.8569, 0.6684], ["O", 0.8573, 0.1177, 0.8768], ["O", 0.8895, 0.8948, 0.9723], ["O", 0.535, 0.0785, 0.4601], ["O", 0.118, 0.2272, 0.8894], ["Ga", 0.7912, 0.2489, 0.6977], ["Ga", 0.2289, 0.8859, 0.6904], ["Ga", 0.6303, 0.8213, 0.6936], ["O", 0.4718, 0.5739, 0.5281], ["Ga", 0.6257, 0.7152, 0.7664], ["Ga", 0.7076, 0.3279, 0.6226], ["O", 0.4887, 0.1809, 0.9554], ["O", 0.8069, 0.3471, 0.7454], ["O", 0.2099, 0.2918, 0.6841], ["O", 0.8328, 0.8565, 0.8846], ["Ga", 0.3371, 0.2833, 0.7813], ["N", 0.467, 0.6569, 0.7666], ["Ga", 0.4262, 0.0621, 0.7124], ["N", 0.6134, 0.2953, 0.5789], ["O", 0.3578, 0.595, 0.8637], ["O", 0.1849, 0.7326, 0.4614], ["Ga", 0.7146, 0.7872, 0.6171]]}, "definitions": "The barrier for holes is the channel's valence edge less the insulator's, and that for electrons is the insulator's conduction edge less the channel's. By our own rule, the glass's valence edge passes over one filled level for every 20 anions, which in oxides usually puts it 0.2 to 0.7 eV under the highest, and with nitrogen can put it further. Its conduction edge passes over up to as many empty levels that are spread over fewer than ten atoms.", "run_times": ["r²SCAN and HSE06 on the channel's crystal in our DFT code (8 atoms): 46 s on 16 vCPUs (Intel Xeon).", "melt, quench and vibrations of the glass with PET-MAD, 6 runs (125 atoms): 1,916 to 2,799 s each on 4 vCPUs (AMD EPYC).", "r²SCAN relaxation of the glass in our DFT code, 6 runs (125 atoms): 270 to 774 s each on 16 vCPUs (AMD EPYC, Intel Xeon).", "levels of the glass in our DFT code, once with HSE06 and twice with dielectric-dependent PBE0, 6 runs (125 atoms): 382 to 780 s each on 16 vCPUs (AMD EPYC).", "melt and quench of the insulator on the channel with PET-MAD, 10 runs (258 atoms): 721 to 1,705 s each on 16 vCPUs (AMD EPYC, Intel Xeon).", "r²SCAN relaxation of the stack in our DFT code, 10 runs (258 atoms): 354 to 701 s each on 16 vCPUs (AMD EPYC, Intel Xeon)."]}